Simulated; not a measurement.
{"material": "Cr(110) on Sr-ended SrMoO₃(001) (cubic perovskite structure)", "family": "metal films on metallic oxides", "design": {"metal": "Cr(110)", "substrate": "SrMoO3(001):Sr"}, "interface": "Cr(110) on Sr-ended SrMoO₃(001) (cubic perovskite structure)", "metal_structure": "bcc", "model": "A clean film on a clean face, at 0 K. It is strained to a common cell with at least six of its atoms to a layer, and never to a smaller one or a multiple of that, even where the two lattices match, so it usually meets the face at many different sites. The work of adhesion is the work to part them, or twice the metal's surface energy if that is less. The contact angle follows from it by the Young–Dupré equation.", "method": "r²SCAN+rVV10 with PAW at 450 eV, in our DFT code. The learned potential PET-MAD searched for the face's reconstruction and the film's placing, and DFT relaxed the lowest that it found, with the ceramic's lower half held and the film's outer layers rigid. There is no dipole correction. Each material's crystal and surface energy, and an insulator's band edges, were calculated once beforehand, and aren't among this design's timed runs.", "check_against_measurements": {"summary": "No measurement of wetting was found for these crystals, so the values are unchecked. On insulating oxides and halides, the same method's changes were 0.73 J/m² off, against 0.84 for predicting none.", "properties": {}}, "known_limit": "There is no Hubbard U, and no spin unless the metal is a magnet, so the oxide's metal ions at the cut face may be poorly described.", "warnings": ["This face's ending names its highest atoms, or an ionic crystal's highest cation, which needn't make up its whole outer plane.", "This method makes chromium far too magnetic, with 2.4 to 2.8 μB inside test films and a lattice constant of 2.945 Å in our DFT code, and 2.7 μB and 2.950 Å for the crystal in VASP, against a measured 0.62 μB and 2.884 Å (as quoted by Harris-Lee et al. 2021, arXiv:2103.02532). Held nonmagnetic, in cells of other strains, its surface energy was a quarter higher, and its work to part about 0.1 J/m² higher on three oxides and 1.0 higher on one nitride. So its values needn't be real chromium's.", "The pair was screened for reactions by a potential with no spin, which can miss this metal's."], "caution": "Some of these results are doubtful; see the notes after them.", "work_of_adhesion_J_per_m2": 1.39, "work_to_part_J_per_m2": 1.39, "work_to_part_before_sides_relax_J_per_m2": 2.11, "work_to_part_by_PET_MAD_J_per_m2": 1.31, "given_back_as_sides_relax_J_per_m2": {"film": 0.6, "ceramic": 0.12}, "contact_angle_degrees": 124, "metal_surface_energy_J_per_m2": 3.13, "ceramic_surface_energy_mean_of_both_faces_J_per_m2": 1.56, "first_layer_above_highest_ceramic_atom_angstrom": 2.37, "first_layer_to_nearest_ceramic_atom": {"Cr–Sr": {"least_angstrom": 3.05, "mean_angstrom": 3.22, "film_atoms": 8, "film_atoms_near_the_least": 6, "near_means_within_angstrom": 0.35}, "Cr–O": {"least_angstrom": 1.97, "mean_angstrom": 2.86, "film_atoms": 8, "film_atoms_near_the_least": 3, "near_means_within_angstrom": 0.35}, "Cr–Mo": {"least_angstrom": 4.0, "mean_angstrom": 4.68, "film_atoms": 8, "film_atoms_near_the_least": 3, "near_means_within_angstrom": 0.35}}, "in_the_top_angstrom_of_a_cell_of_the_bare_face": "1 O and 1 Sr", "area_angstrom2": 47.1, "film_principal_strains": [0.0087, -0.049], "angle_as_laid_between_film_shortest_in_plane_bond_and_face_shortest_repeat_degrees": 11.3, "k_mesh": [5, 3, 1], "crystals": ["SrMoO₃ is indexed in Pm-3m, with a = 3.961 Å, as DFT relaxed it. It started from the Materials Project's entry mp-18747, which PET-MAD relaxed first."], "structure_relaxed_by_PET_MAD": {"cell_angstrom": [[3.961, 3.961, 0.0], [-7.922, 3.961, 0.0], [0.0, 0.0, 29.349]], "elements": ["Sr", "Sr", "Sr", "O", "O", "O", "Mo", "Mo", "Mo", "O", "O", "O", "O", "O", "O", "Sr", "Sr", "Sr", "O", "O", "O", "Mo", "Mo", "Mo", "O", "O", "O", "O", "O", "O", "Sr", "Sr", "Sr", "O", "O", "O", "Mo", "Mo", "Mo", "O", "O", "O", "O", "O", "O", "Cr", "Cr", "Cr", "Cr", "Cr", "Cr", "Cr", "Cr", "Cr", "Cr", "Cr", "Cr", "Cr", "Cr", "Cr", "Cr", "Cr", "Cr", "Cr", "Cr", "Cr", "Cr", "Cr", "Cr", "Cr", "Cr", "Cr", "Cr", "Cr", "Cr", "Cr", "Cr"], "positions_angstrom": [[-1.94, 1.984, 15.152], [-1.976, 5.981, 15.152], [-5.968, 5.911, 15.1], [-4.019, 4.243, 15.469], [3.778, 3.773, 15.454], [0.287, 3.896, 15.471], [-3.952, 3.993, 13.439], [-3.982, 7.901, 13.391], [0.031, 3.97, 13.442], [-1.957, 4.002, 13.503], [-5.948, 3.951, 13.41], [1.983, 3.953, 13.299], [0.042, 5.965, 13.503], [-3.968, 5.944, 13.296], [-0.009, 1.973, 13.411], [-1.983, 1.991, 11.361], [-1.97, 5.939, 11.361], [1.967, 1.968, 11.348], [-3.935, 3.909, 11.42], [0.033, 0.039, 11.396], [-0.053, 3.991, 11.421], [-3.961, 3.961, 9.437], [0.0, 0.0, 9.437], [-0.0, 3.961, 9.437], [-1.98, 3.961, 9.437], [-5.941, 3.961, 9.437], [1.98, 3.961, 9.437], [-3.961, 1.98, 9.437], [-3.961, 5.941, 9.437], [-0.0, 1.98, 9.437], [-1.98, 1.98, 7.331], [-1.98, 5.941, 7.331], [-5.941, 5.941, 7.331], [-3.96, 3.96, 7.475], [-3.96, 7.921, 7.475], [0.001, 3.96, 7.475], [-3.96, 3.961, 5.55], [-7.921, 3.961, 5.55], [0.0, 3.961, 5.55], [-1.98, 3.96, 5.5], [-5.941, 3.96, 5.5], [1.981, 3.96, 5.5], [0.0, 5.941, 5.501], [-3.961, 5.941, 5.501], [0.0, 1.98, 5.501], [2.771, 5.773, 18.032], [-0.051, 8.289, 17.295], [4.338, 7.862, 17.298], [-2.137, 6.732, 18.033], [3.685, 3.688, 17.307], [0.267, 6.207, 17.976], [5.231, 5.222, 18.039], [2.254, 8.186, 17.976], [4.28, 4.27, 19.808], [1.246, 7.229, 19.85], [6.272, 6.261, 19.79], [-0.683, 5.196, 19.849], [1.811, 4.713, 19.78], [-1.179, 7.745, 19.806], [3.793, 6.734, 19.807], [0.763, 9.724, 19.783], [2.773, 5.735, 21.766], [-0.198, 8.706, 21.766], [4.754, 7.716, 21.766], [-2.178, 6.725, 21.766], [3.268, 3.259, 21.766], [0.297, 6.23, 21.766], [5.249, 5.24, 21.766], [2.278, 8.21, 21.766], [4.258, 4.25, 23.849], [1.288, 7.22, 23.849], [6.239, 6.23, 23.849], [-0.693, 5.24, 23.849], [1.783, 4.745, 23.849], [-1.188, 7.715, 23.849], [3.763, 6.725, 23.849], [0.792, 9.696, 23.849]]}, "structure_relaxed_by_DFT": {"cell_angstrom": [[3.961, 3.961, 0.0], [-7.922, 3.961, 0.0], [0.0, 0.0, 29.349]], "elements": ["Sr", "Sr", "Sr", "O", "O", "O", "Mo", "Mo", "Mo", "O", "O", "O", "O", "O", "O", "Sr", "Sr", "Sr", "O", "O", "O", "Mo", "Mo", "Mo", "O", "O", "O", "O", "O", "O", "Sr", "Sr", "Sr", "O", "O", "O", "Mo", "Mo", "Mo", "O", "O", "O", "O", "O", "O", "Cr", "Cr", "Cr", "Cr", "Cr", "Cr", "Cr", "Cr", "Cr", "Cr", "Cr", "Cr", "Cr", "Cr", "Cr", "Cr", "Cr", "Cr", "Cr", "Cr", "Cr", "Cr", "Cr", "Cr", "Cr", "Cr", "Cr", "Cr", "Cr", "Cr", "Cr", "Cr"], "positions_angstrom": [[-1.916, 1.954, 15.166], [-2.007, 6.005, 15.166], [-5.977, 5.905, 15.018], [-4.017, 4.21, 15.453], [3.752, 3.75, 15.45], [0.252, 3.903, 15.453], [-3.95, 3.973, 13.439], [-3.987, 7.895, 13.381], [0.013, 3.972, 13.439], [-1.966, 3.991, 13.496], [-5.934, 3.928, 13.379], [1.956, 3.949, 13.249], [0.031, 5.956, 13.496], [-3.971, 5.916, 13.248], [-0.033, 1.988, 13.38], [-1.97, 1.977, 11.376], [-1.983, 5.951, 11.376], [1.972, 1.972, 11.351], [-3.931, 3.897, 11.42], [0.035, 0.035, 11.385], [-0.063, 3.991, 11.42], [-3.961, 3.961, 9.437], [0.0, 0.0, 9.437], [0.0, 3.961, 9.437], [-1.98, 3.961, 9.437], [-5.941, 3.961, 9.437], [1.98, 3.961, 9.437], [-3.961, 1.98, 9.437], [-3.961, 5.941, 9.437], [0.0, 1.98, 9.437], [-1.98, 1.98, 7.331], [-1.98, 5.941, 7.331], [-5.941, 5.941, 7.331], [-3.96, 3.96, 7.475], [-3.96, 7.921, 7.475], [0.001, 3.96, 7.475], [-3.96, 3.961, 5.55], [-7.921, 3.961, 5.55], [0.0, 3.961, 5.55], [-1.98, 3.96, 5.5], [-5.941, 3.96, 5.5], [1.981, 3.96, 5.5], [0.0, 5.941, 5.501], [-3.961, 5.941, 5.501], [0.0, 1.98, 5.501], [2.79, 5.744, 18.117], [-0.147, 8.562, 17.383], [4.604, 7.771, 17.383], [-2.175, 6.747, 18.118], [3.431, 3.428, 17.404], [0.292, 6.205, 18.076], [5.342, 5.339, 18.037], [2.248, 8.21, 18.076], [4.276, 4.272, 20.071], [1.283, 7.238, 20.103], [6.277, 6.273, 20.016], [-0.68, 5.24, 20.103], [1.802, 4.726, 20.053], [-1.168, 7.751, 20.082], [3.794, 6.75, 20.082], [0.769, 9.719, 20.054], [2.787, 5.753, 22.176], [-0.184, 8.724, 22.176], [4.767, 7.734, 22.176], [-2.164, 6.744, 22.176], [3.282, 3.278, 22.176], [0.311, 6.248, 22.176], [5.262, 5.258, 22.176], [2.292, 8.229, 22.176], [4.272, 4.268, 24.258], [1.302, 7.239, 24.258], [6.253, 6.248, 24.258], [-0.679, 5.258, 24.258], [1.797, 4.763, 24.258], [-1.174, 7.734, 24.258], [3.777, 6.744, 24.258], [0.806, 9.714, 24.258]]}, "notes_on_the_results": {"warnings": ["Some of the ceramic's atoms have moments in the joined cell, so its bare slab was relaxed with spin too, from those moments. That lowered it by 0.21 J/m², with moments that ended at up to 0.95 μB. The work to part allows for this, though only roughly, since the two cells' moments needn't be arranged alike. The ceramic's surface energy doesn't."]}, "run_times": ["search of a film's placings with PET-MAD (77 atoms): 76 s on 16 vCPUs (AMD EPYC).", "r²SCAN+rVV10 relaxation of a slab in our DFT code, 7 runs (32 to 77 atoms): 81 to 1,004 s each on 16 vCPUs (AMD EPYC, Intel Xeon)."]}